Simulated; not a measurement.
{"material": "amorphous HfSiO₄", "defect": "Mn in place of Si", "method": "These results are calculated by density functional theory, in the hybrid HSE06 unless a key names another functional. The film is modelled by 6 periodic cells, with no surface, which were chosen from 8 for a low energy, a wide gap and few dangling bonds. First the learned potential PET-MAD-S 1.6 quenched them from the melt at about 70 K/ps, with springs to keep hot anions from pairing. r²SCAN then aged each by keeping whichever of over 100 local disturbances lowered it, and r²SCAN+rVV10 relaxed it to zero stress. Plain r²SCAN then relaxed its atoms once more. Each site is a random Si atom of a cell. The film only relaxes about the defect, and isn't melted or annealed with it, so an impurity that was there during growth may be bonded otherwise. Our plane-wave PAW DFT code relaxed each charge at fixed volume and spin, first in r²SCAN (500 eV) from distorted starts and from the neighbouring charges' structures, and then in HSE06 (450 eV) from the best of those, at Γ. Spin–orbit coupling and zero-point motion are left out. Charged cells have Kumagai and Oba's correction, and vertical levels that of Gake et al., both in our own code, with the film's dielectric constants from perturbation theory in r²SCAN, at Γ in one to three of its cells.", "known_error": "In our tests, mostly on vacancies, H and main-group guests in oxides and nitrides, a site's thermodynamic level in HSE06 moved by 0.05 eV in VASP at the same structures (root mean square), by 0.2 in a cell four times as large, and by 0.2 with 60% more starts, which moved a mean of six sites by 0.1. Most hardly moved, and a few by 1 eV or more. Those starts moved HSE06's vertical levels by 0.4 eV, and formation energies in both HSE06 and r²SCAN by 0.2, apart from two sites in Si₃N₄. Where we compared them, HSE06's gaps of such cells lay from about 1.5 eV under measured ones (SiO₂ and AlN) to about 1 over (Nb₂O₅), so whether a level near an edge is in a real film's gap isn't settled.", "check_against_measurements": "In HSE06, eleven vertical levels in amorphous oxides were 0.9 eV from measured absorption, photoemission and detrapping energies (root mean square), which misses our bar of 0.6, though an absorption also has the attraction that these leave out. The error in a change was 1.2 eV, against 2.1 for predicting none. HSE06's thermodynamic levels in two silicate glasses failed against redox potentials in melts: under 80% of pairs were in order, and changes were worse than predicting none. A melt compensates each charge and these cells don't, and the errors follow the defect's charge, by about 1 eV for each unit.", "definitions": "A level is the Fermi level at which two relaxed charges are equal in energy, whatever barrier lies between them. A vertical level keeps the atoms of its first charge, and has no attraction between electron and hole. Each method's edges are its own highest filled and lowest empty levels of the same cell with nothing added. They can be tail states, and they and the film's own traps can lie on the miscoordinated atoms that a fast quench leaves. U is the level at which a charge gains an electron less that at which it loses one. It is given only at sites where every carrier is on or beside the defect, and the spin on the Mn changes in both steps with no bond between anions made or broken, so its mean needn't be the difference of the mean levels. A carrier counts as spread if under about half of it lies in a sphere of 15 atoms' volume. So small a cell can't hold a shallow, hydrogen-like state. A state with no unpaired electron is spin-restricted. Each method has its own state of each charge, which is the lowest that it found, except that one with a spread carrier has to be 0.7 eV lower to count, and one with a carrier trapped elsewhere 0.5 eV. Charges that weren't tried can be lower, as the film itself can trap further carriers. A bond is any contact within 0.45 Å of the covalent radii's sum that no third atom bridges at over 80°. Formation energies have the Fermi level at the method's own valence edge, and exchange atoms with δ-Mn and Si. They leave out what the glass itself gained, where undoing the defect shows a gain. If the Mn held all the change, its formal valence would be the charge plus 4. An atom's spin or share is that in its Voronoi cell.", "charges_tried": ["+1", "0", "−1", "−2"], "site": "1 of 6", "place_angstrom": [9.52, 10.05, 4.04], "bonds_of_the_Si_that_was_there_in_r2scan": "O at 1.60, O at 1.61, O at 1.62, O at 1.62 Å", "the_host_cells_atoms_by_number_of_bonds_in_r2scan": {"Hf": {"5": 2, "6": 12, "7": 2, "8": 2}, "O": {"2": 36, "3": 31, "4": 5}, "Si": {"4": 17, "5": 1}}, "structure_before_relaxing_made_from_the_r2scan_host": {"lattice_angstrom": [[11.572, 0.355, 0.356], [0.357, 11.033, -0.283], [0.352, -0.285, 11.253]], "positions_angstrom": {"Hf1": [3.25, 3.2, 6.67], "Hf2": [8.77, 5.44, 6.01], "Hf3": [0.59, 6.2, 6.61], "Hf4": [2.67, 8.62, 6.15], "Hf5": [2.84, 6.57, 9.41], "Hf6": [0.67, 9.71, -0.12], "Hf7": [3.5, 2.41, 3.36], "Hf8": [0.32, 1.63, 1.77], "Hf9": [6.57, 3.13, 6.55], "Hf10": [3.47, 0.75, 0.31], "Hf11": [0.49, 3.52, 4.79], "Hf12": [5.27, 6.72, 6.67], "Hf13": [10.59, 7.65, 10.1], "Hf14": [1.68, 0.74, 9.2], "Hf15": [11.48, 4.37, 10.07], "Hf16": [1.31, 0.48, 5.88], "Hf17": [6.05, 4.79, 9.26], "Hf18": [9.54, 1.51, 6.75], "O19": [0.95, 11.45, 3.17], "O20": [2.25, 2.2, 5.0], "O21": [1.36, 9.3, 1.7], "O22": [9.23, 7.22, 6.86], "O23": [10.44, 0.63, 1.52], "O24": [2.72, 4.37, 1.02], "O25": [3.57, 7.61, -0.39], "O26": [12.03, 2.6, 9.55], "O27": [6.79, 7.86, 6.3], "O28": [2.51, 6.87, 7.48], "O29": [1.27, 7.74, 10.05], "O30": [8.77, 8.81, 4.76], "O31": [7.35, 1.3, 6.93], "O32": [4.82, 6.25, 8.56], "O33": [0.79, 5.78, 1.98], "O34": [4.19, 7.6, 5.08], "O35": [7.98, 6.93, 1.69], "O36": [8.7, 7.55, 10.51], "O37": [-0.24, 2.93, 3.08], "O38": [8.14, 6.01, 4.29], "O39": [10.87, 5.4, 5.78], "O40": [4.35, 8.7, 7.47], "O41": [11.38, 2.32, 6.17], "O42": [5.96, 10.83, 7.88], "O43": [2.33, 1.64, 7.45], "O44": [4.88, 3.63, 7.69], "O45": [1.59, -0.82, 7.57], "O46": [10.54, 9.04, 8.75], "O47": [7.94, 2.31, 10.97], "O48": [0.63, 8.27, 6.69], "O49": [7.37, 4.51, 2.29], "O50": [1.61, 0.21, 11.35], "O51": [9.88, 5.38, 2.55], "O52": [4.13, 5.16, 5.46], "O53": [1.75, 9.58, 4.54], "O54": [8.53, -0.8, 2.84], "O55": [9.13, 0.39, 5.13], "O56": [3.86, 10.68, 9.33], "O57": [8.26, 9.83, 7.06], "O58": [7.31, 3.33, 8.68], "O59": [2.26, 4.65, 9.83], "O60": [8.8, 3.46, 6.42], "O61": [4.78, 4.02, 10.45], "O62": [3.35, 6.24, 2.9], "O63": [3.01, 2.12, 10.37], "O64": [1.59, 4.37, 6.51], "O65": [11.44, 6.11, 8.83], "O66": [4.05, 9.95, 0.64], "O67": [9.31, 1.62, 8.73], "O68": [11.15, 5.99, 11.46], "O69": [11.04, 9.53, 3.81], "O70": [12.18, 10.65, 9.55], "O71": [4.76, 1.98, 5.74], "O72": [7.08, 1.96, 2.25], "O73": [11.33, 11.1, 6.94], "O74": [7.05, 5.64, 10.69], "O75": [2.15, 4.15, 3.54], "O76": [9.59, 4.01, 9.84], "O77": [5.38, 1.24, 0.36], "O78": [3.33, -0.32, 5.83], "O79": [6.33, 10.63, 5.29], "O80": [10.3, 9.41, 0.4], "O81": [6.86, 3.3, 4.59], "O82": [6.02, 8.14, 0.68], "O83": [4.99, 3.48, 2.77], "O84": [5.7, 8.91, 9.7], "O85": [4.37, 0.65, 3.6], "O86": [2.46, 1.77, 1.84], "O87": [7.9, 0.17, 0.53], "O88": [1.85, 6.72, 5.0], "O89": [11.48, 3.96, 0.87], "O90": [6.81, 5.27, 6.91], "Si91": [6.59, 3.31, 3.01], "Si92": [7.07, 10.86, 6.71], "Si93": [3.26, 3.67, 10.72], "Si94": [2.26, 5.2, 2.3], "Si95": [9.12, -0.37, 1.41], "Si96": [0.91, 9.81, 3.16], "Si97": [11.12, 5.43, 1.56], "Si98": [4.96, 9.76, 8.54], "Si99": [8.31, 8.41, 6.26], "Si100": [4.74, 8.7, -0.11], "Si101": [7.26, 7.19, 0.26], "Si102": [11.75, 9.94, 8.05], "Si103": [6.94, 1.49, 0.7], "Si104": [8.58, 2.77, 9.56], "Si105": [3.35, 6.29, 4.53], "Si106": [4.61, 0.39, 5.17], "Si107": [8.31, 5.74, 2.7], "Mn108": [9.52, 10.05, 4.04]}}, "gap_in_hse06_ev": 5.88, "gap_in_r2scan_ev": 4.72, "levels": [{"charges": "+1/0", "above_valence_edge_in_hse06_ev": 1.79, "below_conduction_edge_in_hse06_ev": 4.09, "above_valence_edge_in_r2scan_ev": 1.51}, {"charges": "0/−1", "above_valence_edge_in_hse06_ev": 3.0, "below_conduction_edge_in_hse06_ev": 2.88, "above_valence_edge_in_r2scan_ev": 2.68}, {"charges": "−1/−2", "above_valence_edge_in_hse06_ev": 4.32, "below_conduction_edge_in_hse06_ev": 1.56, "above_valence_edge_in_r2scan_ev": 3.78}], "vertical_levels": [{"from_charge": "+1", "to_charge": "0", "above_valence_edge_in_hse06_ev": 3.38, "below_conduction_edge_in_hse06_ev": 2.5}, {"from_charge": "0", "to_charge": "+1", "above_valence_edge_in_hse06_ev": 0.31, "below_conduction_edge_in_hse06_ev": 5.57}, {"from_charge": "0", "to_charge": "−1", "above_valence_edge_in_hse06_ev": 4.6, "below_conduction_edge_in_hse06_ev": 1.28}, {"from_charge": "−1", "to_charge": "0", "above_valence_edge_in_hse06_ev": 1.52, "below_conduction_edge_in_hse06_ev": 4.36}, {"from_charge": "−1", "to_charge": "−2", "above_valence_edge_in_hse06_ev": 6.32, "below_conduction_edge_in_hse06_ev": -0.44, "notes_on_hse06": ["Here it lies within the conduction band."]}, {"from_charge": "−2", "to_charge": "−1", "above_valence_edge_in_hse06_ev": 2.13, "below_conduction_edge_in_hse06_ev": 3.75}], "u_by_charge_in_hse06_ev": {"0": 1.2, "−1": 1.32}, "states_in_hse06": [{"charge": "+1", "unpaired_electrons": 2, "carriers": "on or beside the defect", "lowest_of_the_charges_tried_at_fermi_levels": "below 1.79 eV", "formation_energy_in_r2scan_ev": 3.5, "correction_included_in_hse06_ev": 0.26, "bonds_of_the_added_Mn": "O at 1.61, O at 1.68, O at 1.68, O at 1.69 Å", "atoms_with_most_spin": [{"atom": "Mn108", "spin": 1.7}], "unpaired_electrons_tried_in_either_method": [0, 2], "starts": {"HSE06": 1, "r²SCAN": 10}, "largest_force_ev_per_angstrom": 0.037}, {"charge": "0", "unpaired_electrons": 3, "carriers": "on or beside the defect", "lowest_of_the_charges_tried_at_fermi_levels": "above 1.79 eV and below 3.00 eV", "formation_energy_in_r2scan_ev": 5.01, "bonds_of_the_added_Mn": "O at 1.69, O at 1.73, O at 1.77, O at 1.77 Å", "atoms_with_most_spin": [{"atom": "Mn108", "spin": 2.7}], "unpaired_electrons_tried_in_either_method": [1, 3], "starts": {"HSE06": 1, "r²SCAN": 11}, "largest_force_ev_per_angstrom": 0.036, "relaxed_positions_of_atoms_that_moved_over_0.15_angstrom": {"O22": [9.09, 7.07, 7.22], "O30": [9.0, 8.6, 5.13], "O54": [8.47, -0.68, 2.7], "O57": [8.2, 9.82, 7.23], "O69": [11.02, 9.46, 3.61], "O87": [7.94, 0.25, 0.38], "Si99": [8.31, 8.34, 6.55], "Mn108": [9.41, 9.92, 4.03]}}, {"charge": "−1", "unpaired_electrons": 4, "carriers": "on or beside the defect", "lowest_of_the_charges_tried_at_fermi_levels": "above 3.00 eV and below 4.32 eV", "formation_energy_in_r2scan_ev": 7.69, "correction_included_in_hse06_ev": 0.11, "bonds_of_the_added_Mn": "O at 1.82, O at 1.83, O at 1.84, O at 1.86 Å", "atoms_with_most_spin": [{"atom": "Mn108", "spin": 3.64}], "unpaired_electrons_tried_in_either_method": [0, 2, 4], "starts": {"HSE06": 1, "r²SCAN": 16}, "largest_force_ev_per_angstrom": 0.028, "relaxed_positions_of_atoms_that_moved_over_0.15_angstrom": {"O21": [1.51, 9.45, 1.62], "O22": [9.01, 7.01, 7.41], "O30": [9.29, 8.5, 5.38], "O31": [7.28, 1.32, 7.07], "O55": [8.92, 0.36, 5.35], "O57": [8.13, 9.8, 7.31], "O69": [11.13, 9.23, 3.5], "Si99": [8.37, 8.32, 6.66], "Mn108": [9.48, 9.83, 4.12]}}, {"charge": "−2", "unpaired_electrons": 5, "carriers": "on or beside the defect", "lowest_of_the_charges_tried_at_fermi_levels": "above 4.32 eV", "formation_energy_in_r2scan_ev": 11.47, "correction_included_in_hse06_ev": 0.57, "bonds_of_the_added_Mn": "O at 1.99, O at 2.00, O at 2.00, O at 2.30 Å", "atoms_with_most_spin": [{"atom": "Mn108", "spin": 4.65}], "unpaired_electrons_tried_in_either_method": [1, 3, 5], "starts": {"HSE06": 1, "r²SCAN": 17}, "largest_force_ev_per_angstrom": 0.021, "relaxed_positions_of_atoms_that_moved_over_0.15_angstrom": {"Hf2": [8.9, 5.62, 6.09], "Hf3": [0.84, 6.13, 6.61], "Hf4": [2.84, 8.64, 6.21], "Hf5": [3.04, 6.72, 9.41], "Hf6": [0.54, 9.69, -0.22], "Hf7": [3.49, 2.58, 3.3], "Hf8": [0.3, 1.07, 2.07], "Hf9": [6.71, 3.17, 6.49], "Hf12": [5.18, 6.3, 6.82], "Hf13": [10.14, 7.59, 9.75], "Hf17": [6.1, 4.75, 9.56], "O19": [0.7, 11.25, 3.61], "O21": [1.16, 9.68, 1.78], "O22": [8.84, 7.04, 8.01], "O23": [10.28, 0.49, 1.54], "O25": [3.66, 7.54, -0.21], "O26": [12.01, 2.7, 9.41], "O27": [6.47, 7.81, 7.01], "O28": [2.84, 6.51, 7.38], "O29": [1.56, 7.9, 9.96], "O30": [8.77, 7.73, 5.64], "O31": [7.3, 1.32, 7.14], "O32": [5.04, 6.26, 8.83], "O33": [0.89, 6.07, 1.72], "O34": [4.34, 7.46, 5.21], "O35": [7.83, 6.84, 1.95], "O36": [8.46, 7.62, 10.74], "O37": [-0.17, 2.69, 3.02], "O38": [8.36, 5.58, 4.27], "O40": [4.03, 8.65, 7.91], "O44": [4.95, 4.03, 7.54], "O46": [10.56, 9.1, 8.6], "O47": [7.79, 2.26, 10.88], "O48": [0.94, 8.21, 6.93], "O49": [7.63, 4.25, 2.23], "O51": [10.02, 5.53, 2.38], "O52": [4.06, 4.97, 5.24], "O53": [1.93, 9.5, 4.58], "O54": [8.43, -1.23, 2.65], "O55": [8.98, 0.32, 5.38], "O56": [3.84, 10.79, 9.42], "O57": [8.17, 9.74, 7.22], "O58": [7.38, 3.49, 8.68], "O59": [2.4, 4.78, 9.82], "O61": [4.78, 3.73, 10.44], "O63": [2.84, 2.15, 10.48], "O66": [3.91, 9.96, 0.79], "O68": [11.04, 6.29, 11.24], "O69": [11.17, 8.98, 4.05], "O71": [4.83, 1.97, 5.99], "O72": [7.05, 1.8, 2.17], "O74": [6.91, 5.61, 11.07], "O75": [2.01, 4.26, 3.44], "O80": [10.22, 9.37, 0.1], "O81": [6.83, 3.07, 4.53], "O82": [5.93, 8.22, 0.98], "O83": [5.09, 3.49, 2.65], "O84": [5.65, 9.02, 9.93], "O85": [4.43, 0.89, 3.73], "O86": [2.41, 1.62, 1.99], "O87": [7.84, 0.08, 0.4], "O89": [11.6, 4.36, 0.64], "O90": [6.9, 5.27, 6.57], "Si91": [6.66, 3.16, 2.94], "Si94": [2.23, 5.33, 2.22], "Si95": [8.99, -0.58, 1.35], "Si96": [0.79, 9.57, 3.38], "Si97": [11.17, 5.77, 1.31], "Si98": [4.9, 9.76, 8.72], "Si99": [8.05, 8.13, 7.03], "Si100": [4.69, 8.73, 0.1], "Si101": [7.13, 7.22, 0.55], "Si107": [8.44, 5.56, 2.69], "Mn108": [9.26, 9.52, 4.28]}}]}